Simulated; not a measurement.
{"material": "amorphous C₈₃H₁₁Si₆ at 2.085 g/cm³", "family": "covalent amorphous films", "design": {"base": "C", "second": "H", "second_percent": 11, "third": "Si", "third_percent": 6, "fourth": null, "fourth_percent": 0, "packing": 68}, "nominal_atomic_percent": {"C": 83.0, "H": 11.0, "Si": 6.0}, "method": "One cell of this glass, which learned potentials quenched from the melt and DFT then relaxed. One cell's values scatter about the glass's. Springs hindered gas molecules from forming while it was hot, and where there is Si they also hinder any O from bonding to C or H. The density is an input. So fast a quench leaves far more dangling bonds than a real film has, and the composition may really crystallise or unmix. VASP then calculated the cells in r²SCAN+rVV10 at one k-point, without spin. A cell counts as relaxed if no force is over 0.15 eV/Å. A learned potential proposes how the ions follow a strain or a field, and directions in which it slides are pinned. That can leave one cell's modulus a fifth too high. The moduli are Voigt's averages, an upper bound. Neighbours are counted within 0.4 Å of the sum of their covalent radii but not across four-membered rings, and their means are over the atoms other than hydrogen. The mean bond length averages each kind of bond's median, and leaves out bonds to hydrogen. The formation energy is from the elements' crystals and molecules, whose runs had their own cutoff and k-meshes, with no correction. The electrons' responses are plain r²SCAN's. The spectrum is of independent electrons on a finer mesh, with the empty bands raised by HSE06's shift. The index is at 633 nm, from ε∞ in a finite field, with that spectrum's dispersion. A defect's absorption can pull a cell's index below √ε∞.", "check_against_measurements": {"summary": "Against measurements on deposited films, at their measured densities, this method's mean error, and its root-mean-square error in a change, were: Young's modulus 15% high and 31% (9 cases, and 4 with no value); index 31% high and 76% (10 cases, and 7 with no value); dielectric constant κ 4% low and 23% (13 cases, and 1 with no value). Over amorphous materials of all sorts, they were 1% high and 2% for 50 bond lengths, and 1% high and 13% for 53 coordination numbers. The index did no better than predicting no change. No formation energy or thermal conductivity was compared.", "properties": {"Young's modulus": {"bar": "missed, with an error in a change of 31%, against a bar of 22% and 143% for predicting no change", "least_change_taken_as_resolved": "37%"}, "dielectric constant κ": {"bar": "missed, with an error in a change of 23%, against a bar of 15% and 40% for predicting no change", "least_change_taken_as_resolved": "27%"}, "mean bond length": {"bar": "missed, with an error in a change of 2.7% among films, against a bar of 2% and 22% for predicting no change", "least_change_taken_as_resolved": "4%"}, "mean coordination number": {"bar": "missed, with an error in a change of 13% (15% among films), against a bar of 10% and 69% for predicting no change", "least_change_taken_as_resolved": "17%"}}, "failed": {"refractive index": "an error in a change of 76%, against a bar of 3.5% and 18% for predicting no change"}}, "atoms_in_the_cell": {"C": 91, "H": 12, "Si": 7}, "density_g_per_cm3": 2.085, "youngs_modulus_gpa": 191.516, "mean_coordination": 3.163, "mean_bond_length_angstrom": 1.527, "formation_energy_ev_per_atom": 0.474, "pressure_gpa": -1.444, "bulk_modulus_gpa": 121.693, "shear_modulus_gpa": 77.367, "hse06_gap_between_levels_at_gamma_ev": 0.526, "failures": ["It gave no response to a field. Its gap in r²SCAN is under 0.25 eV, which is too narrow for a finite field."], "structure_from_the_learned_potential": {"cubic_cell_side_angstrom": 10.121, "positions_angstrom": {"C": [[3.886, 3.34, 0.065], [9.118, 5.652, 0.349], [4.063, 6.997, 6.533], [6.605, 0.017, 6.787], [8.212, 1.382, 4.824], [5.085, 5.401, 0.274], [0.312, 4.163, 2.335], [6.765, 8.467, 1.438], [5.62, 9.84, 7.748], [9.767, 5.084, 7.167], [6.091, 0.978, 5.876], [4.831, 1.404, 6.275], [7.589, 5.941, 6.424], [2.697, 2.564, 5.507], [6.152, 4.335, 7.262], [8.9, 0.666, 9.155], [5.566, 6.691, 8.498], [2.669, 5.929, 2.343], [9.038, 2.168, 3.958], [4.498, 3.018, 8.946], [4.942, 3.252, 4.801], [5.223, 6.617, 7.085], [2.633, 7.299, 0.269], [7.764, 7.379, 3.543], [4.41, 1.584, 8.746], [0.145, 8.549, 3.033], [3.34, 10.112, 1.941], [0.803, 1.059, 5.206], [2.532, 3.312, 1.965], [4.547, 0.746, 7.552], [4.822, 8.936, 3.53], [5.945, 6.211, 1.077], [4.609, 4.462, 2.92], [0.05, 4.727, 4.806], [9.733, 6.245, 8.007], [6.003, 4.282, 2.567], [9.383, 7.496, 7.184], [8.35, 4.862, 7.033], [9.368, 8.884, 0.564], [9.467, 3.075, 9.954], [6.197, 2.752, 4.311], [8.681, 9.808, 8.119], [9.054, 3.89, 2.094], [9.924, 8.169, 4.375], [8.727, 4.19, 0.601], [7.047, 6.216, 3.402], [0.653, 2.929, 0.229], [5.325, 9.892, 10.101], [9.357, 7.963, 9.588], [9.267, 0.128, 0.277], [0.536, 4.794, 6.088], [5.865, 9.674, 1.367], [9.095, 8.496, 8.314], [1.167, 3.594, 1.382], [7.898, 8.222, 2.38], [8.374, 7.109, 6.034], [2.075, 5.686, 3.688], [3.161, 5.318, 4.774], [5.14, 4.154, 8.306], [6.834, 1.67, 4.948], [4.611, 9.554, 2.334], [0.318, 1.94, 4.161], [6.397, 5.657, 2.278], [4.41, 0.808, 9.959], [8.312, 3.164, 3.054], [3.873, 6.702, 5.094], [2.057, 1.295, 5.814], [6.224, 5.616, 6.626], [3.277, 2.45, 1.013], [4.079, 4.567, 0.669], [3.549, 1.097, 0.973], [8.75, 0.424, 5.759], [8.629, 7.585, 4.705], [8.741, 2.161, 9.04], [3.445, 4.683, 1.958], [7.485, 3.855, 7.521], [9.224, 8.551, 2.034], [5.936, 7.76, 9.313], [5.273, 5.394, 9.029], [2.47, 7.102, 1.652], [6.28, 7.467, 0.565], [9.463, 6.475, 9.426], [5.751, 9.159, 8.986], [4.249, 4.363, 4.217], [2.576, 7.59, 9.196], [0.94, 4.577, 3.644], [7.988, 10.061, 6.84], [0.001, 0.08, 5.8], [7.752, 2.622, 8.185], [4.169, 2.452, 5.635], [6.855, 3.385, 3.237]], "H": [[6.993, 1.888, 7.963], [5.818, 8.613, 3.797], [6.388, 0.476, 1.658], [1.297, 2.238, 9.823], [7.085, 5.546, 4.246], [4.862, 6.64, 4.637], [9.114, 4.861, 4.631], [7.651, 4.102, 0.424], [2.806, 4.554, 7.564], [1.586, 6.586, 4.05], [9.354, 0.812, 1.114], [8.932, 6.223, 1.252]], "Si": [[2.647, 7.937, 7.427], [0.595, 8.408, 6.11], [2.312, 4.373, 6.201], [3.362, 8.481, 4.511], [2.039, 8.785, 2.617], [3.052, 10.036, 6.578], [1.831, 2.91, 3.723]]}}, "structure_relaxed_by_dft": {"cubic_cell_side_angstrom": 10.121, "positions_angstrom": {"C": [[3.829, 3.421, 0.038], [9.078, 5.655, 0.362], [4.099, 7.015, 6.562], [6.571, 9.957, 6.686], [8.129, 1.333, 4.785], [5.079, 5.442, 0.289], [0.255, 4.165, 2.342], [6.787, 8.466, 1.502], [5.681, 9.867, 7.815], [9.782, 5.026, 7.264], [5.985, 0.728, 5.729], [4.672, 1.176, 6.219], [7.66, 5.955, 6.545], [2.665, 2.549, 5.5], [6.11, 4.354, 7.21], [8.882, 0.636, 9.11], [5.643, 6.74, 8.512], [2.639, 5.945, 2.331], [8.943, 2.181, 3.967], [4.464, 3.119, 8.939], [4.914, 3.243, 4.865], [5.289, 6.663, 7.086], [2.66, 7.338, 0.223], [7.788, 7.362, 3.58], [4.554, 1.672, 8.802], [0.173, 8.546, 3.034], [3.45, 0.04, 1.961], [0.726, 1.079, 5.137], [2.476, 3.329, 1.94], [4.893, 0.928, 7.699], [4.891, 8.893, 3.523], [5.95, 6.233, 1.113], [4.525, 4.432, 2.954], [10.113, 4.771, 4.808], [9.819, 6.231, 8.029], [5.938, 4.273, 2.602], [9.526, 7.48, 7.174], [8.342, 4.865, 7.197], [9.386, 8.873, 0.555], [9.389, 3.053, 9.95], [6.109, 2.675, 4.3], [8.675, 9.762, 8.075], [8.961, 3.898, 2.107], [9.96, 8.167, 4.376], [8.648, 4.206, 0.613], [6.993, 6.223, 3.453], [0.551, 2.855, 0.267], [5.473, 9.973, 0.047], [9.385, 7.951, 9.585], [9.251, 0.111, 0.246], [0.473, 4.827, 6.09], [5.975, 9.725, 1.439], [9.143, 8.469, 8.298], [1.092, 3.572, 1.403], [7.953, 8.18, 2.405], [8.468, 7.073, 6.079], [2.05, 5.713, 3.696], [3.128, 5.332, 4.789], [5.122, 4.225, 8.3], [6.719, 1.526, 4.881], [4.708, 9.601, 2.364], [0.226, 1.978, 4.148], [6.356, 5.669, 2.329], [4.596, 0.916, 10.038], [8.23, 3.156, 3.049], [3.882, 6.68, 5.119], [2.013, 1.269, 5.691], [6.252, 5.632, 6.601], [3.253, 2.492, 0.996], [4.048, 4.623, 0.674], [3.669, 1.183, 1.018], [8.701, 0.389, 5.71], [8.675, 7.555, 4.729], [8.677, 2.136, 9.005], [3.4, 4.7, 1.969], [7.434, 3.841, 7.538], [9.253, 8.53, 2.026], [5.999, 7.805, 9.345], [5.295, 5.449, 9.046], [2.474, 7.111, 1.604], [6.304, 7.488, 0.612], [9.433, 6.459, 9.429], [5.857, 9.216, 9.054], [4.208, 4.36, 4.255], [2.663, 7.728, 9.168], [0.89, 4.622, 3.642], [7.952, 9.964, 6.78], [10.078, 0.098, 5.756], [7.716, 2.571, 8.11], [4.117, 2.425, 5.657], [6.766, 3.335, 3.231]], "H": [[7.04, 1.8, 7.769], [5.876, 8.532, 3.784], [6.544, 0.497, 1.749], [1.178, 2.106, 9.912], [6.986, 5.569, 4.318], [4.879, 6.572, 4.672], [9.046, 4.865, 4.618], [7.571, 4.112, 0.416], [2.783, 4.529, 7.563], [1.564, 6.618, 4.058], [9.319, 0.81, 1.077], [8.96, 6.221, 1.282]], "Si": [[2.81, 8.135, 7.407], [0.657, 8.463, 6.099], [2.256, 4.395, 6.2], [3.385, 8.397, 4.414], [2.061, 8.77, 2.568], [3.188, 10.034, 6.148], [1.736, 2.951, 3.7]]}}, "run_times": ["melt and quenches on learned NEPs in LAMMPS, and an anneal on PET-MAD-S 1.6, 6 runs (107 to 110 atoms): 4,160 to 6,914 s each on 4 vCPUs (AMD EPYC, Intel Xeon).", "r²SCAN+rVV10 relaxation in VASP, 4 runs (107 to 110 atoms): 334 to 653 s each on 16 vCPUs (AMD EPYC, Intel Xeon).", "a step, with no result, 3 runs: 50 to 84 s each on 16 vCPUs (AMD EPYC, Intel Xeon).", "r²SCAN+rVV10 elastic constants in VASP, 4 runs (107 to 110 atoms): 378 to 1,570 s each on 16 vCPUs (AMD EPYC, Intel Xeon).", "HSE06 levels in VASP, 3 runs (107 to 110 atoms): 84 to 105 s each on 16 vCPUs (AMD EPYC, Intel Xeon).", "r²SCAN optical spectrum in VASP, 3 runs (107 to 110 atoms): 372 to 535 s each on 16 vCPUs (AMD EPYC)."]}